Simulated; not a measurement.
{"formula": "In3GaO6", "space_group": "Ia-3", "property": "point defect", "of": {"defect": "interstitial H"}, "method": {"name": "DD-RSH-CAM supercell at one k-point, with the atoms held where r²SCAN left them after a search in PBEsol, and corrected for its size", "program": "VASP 6.6.1, with our DFT code for the band gap and the permittivities, and pydefect 0.10.1 for the correction", "known_error": "Hydrogen's levels were 0.13 eV from measured ones on average in eight semiconductors."}, "notes": ["Charges from +1 to −1 were calculated, in a supercell of 80 atoms whose images lie 9.9 Å apart. There, at one mean-value k-point, away from Γ, VASP relaxed ten defect structures with PBEsol, and then, with r²SCAN, the best at each charge that the defect held. A relaxation stops, often at its first step in the second functional, once it is predicted to gain under 4 meV more in the first or 8 meV in the second, and that gain is counted. One that runs out of steps may have up to 50 meV left. The size correction (after Kumagai and Oba) uses a static permittivity of 11.2.", "VASP then ran DD-RSH-CAM on four of the defect's structures and on the perfect cell, with the atoms held. Those are the states that were stable in r²SCAN or might become so, and the hybrid hasn't tested any other charge. The valence-band top is the perfect cell's highest level, moved by r²SCAN's step from its k-point to the true top, and the gap of 3.8 eV is DD-RSH-CAM's by our DFT code. DD-RSH-CAM's share of exact exchange falls from 100% at short range to 23% at long range, which is the inverse of the crystal's electronic permittivity, and is half way between at 0.3 Å.", "Only its likeliest places were calculated, so a lower one may have been missed. Only the nearest neighbours are listed, so longer bonds may be left out.", "The remaining notes are on the crystal's structure and ground state.", "The gap of an oxide of Zn, Cd, In or tetravalent Sn in r²SCAN is often half the real one."], "caution": "Some of these results are doubtful; see the notes after them.", "values": {"host_band_gap_eV": 3.82, "stable_charges": [1, 0], "transition_levels": [{"charges": "+1/0", "above_valence_band_eV": 3.8, "below_conduction_band_eV": 0.02, "kind": "shallow donor"}]}, "structure": {"cell": {"a": 9.935}, "sites": [["In", "24d", 0.2864, 0, 0.25], ["Ga", "8a", 0, 0, 0], ["O", "48e", 0.0868, 0.1331, 0.6291]], "relaxed_in": "r²SCAN", "starting_structure": "an ordered model of a disordered alloy, made by putting other elements into a structure from the Materials Project or the Crystallography Open Database and relaxing it with the learned potential PET-OMat"}, "ground_state": {"method": "r²SCAN", "program": "our DFT code", "energy_above_hull_meV_per_atom": 39, "magnetic_order": "none"}, "notes_on_the_results": {"notes": ["As the Fermi level rises through the gap, the defect's charge goes from +1 to 0. (+1/0) is shallow: no deeper state of its electron was found, and a hydrogen-like model with a calculated band mass of 0.22 free-electron masses binds it by roughly 0.023 eV. No negative state was found to be stable in the gap.", "Counting from the valence-band top, the study from r²SCAN's energies, in HSE06's gap of 2.7 eV, has (+1/0) shallow, about 0.023 eV from the conduction-band bottom by a hydrogen-like model.", "At a charge of +1, it has 1 O at 1.01 Å.", "These further numbers aren't settled. Another state at a charge of 0 isn't counted, since some of the charge is in a band. If it is counted, then by DD-RSH-CAM's own states, at +1, 0 and −1, (+1/0) lies 0.46 eV inside the conduction band. The energy of so spread an electron depends on the cell. At its one k-point, the perfect crystal's lowest empty level lies 1.02 eV above the conduction-band bottom, and the electron gains up to 0.42 eV by exchange with itself.", "A shallow level's depth isn't the hybrid's own, since the model takes its mass and permittivity from the study in r²SCAN. In our tests on nine oxides of Zn, Cd or main-group metals, DD-RSH-CAM's gap was always wider than the measured one, by 0.7 eV on average. So this gap may be too wide, and levels may lie nearer one edge or both than is given.", "The remaining notes are on the crystal's structure and ground state.", "Another structure of this formula, one from Alexandria in space group R-3, lies 19 meV per atom below the crystal."]}, "run_times": {"this_property": ["Our DFT code, r²SCAN DFPT permittivity and Born charges with their ground state (40 atoms, 32 k-points, 32-point k-mesh for the density and further k-points of its own for the field's response): 74 s on 16 vCPUs (AMD EPYC).", "Our DFT code, RPA@r²SCAN dielectric matrix at one q-point with its ground state (40 atoms, 1 k-point, 2,045 empty bands, 150 eV screening cutoff): 52 s on 16 vCPUs (AMD EPYC).", "Our DFT code, DD-RSH-CAM single point (40 atoms, 3×3×3 k-mesh): 96 s on 16 vCPUs (AMD EPYC).", "Our DFT code, DD-RSH-CAM's screened stand-in single point with band energies (40 atoms, 3×3×3 k-mesh, bands at 2 k-points): 2.6 min on 16 vCPUs (AMD EPYC).", "Our DFT code, r²SCAN single point (40 atoms, 3×3×3 k-mesh): 15 s on 4 vCPUs (Intel Xeon Platinum 8259CL).", "Our DFT code, HSE06 single point with band energies (40 atoms, 3×3×3 k-mesh, bands at 2 k-points): 2.5 min on 16 vCPUs (AMD EPYC).", "Our DFT code, r²SCAN single point with band energies (40 atoms, 32 k-points, bands at 4 k-points): 28 s on 4 vCPUs (AMD EPYC).", "Our DFT code, r²SCAN DFPT Γ-point phonons, permittivity and Born charges with their ground state (40 atoms, 32 k-points, 32-point k-mesh for the density and further k-points of its own for the field's response): 2.5 min on 16 vCPUs (AMD EPYC).", "pydefect, finite-size charge corrections, 12 runs: 2 to 3 s each on 4 vCPUs (AMD EPYC), summing to 26 s.", "Its runs, timed or not, include those on the perfect crystal, and the semilocal search for the defect's structures."]}}